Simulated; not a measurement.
{"formula": "MnSiO3", "space_group": "C2/c", "property": "infrared spectrum", "method": {"name": "r²SCAN+U (U = 1.7 eV on Mn), from the harmonic vibrations at Γ and the Born charges, with those charges from Berry phases, and with the electronic permittivity in HSE06", "program": "dft", "known_error": "In our tests of r²SCAN on 200 measured infrared and Raman lines of 41 crystals, half of the frequencies were within 1.6% and nine in ten within 7%, soft ones worst, but no intensity was compared with a measurement; none of those tests was on a magnet."}, "notes": ["In our tests HSE06's electronic permittivity was 5% below the measured one in MnO, and 7 to 25% below PBEsol+U's in four oxides.", "By symmetry, the optical modes are 14Ag + 16Bg, seen in Raman spectra alone; and 13Au + 14Bu, seen in infrared spectra alone.", "Only a few kinds of bond are examined in naming a mode's motion, so it may also stretch others.", "The lines are at their harmonic, transverse frequencies. Stability away from Γ wasn't calculated. Intensities are areas, averaged over directions and for a mole of the formula as it's written. A relative one has the largest as 100, and is null where symmetry forbids the line. Brackets give the direction of the field that is absorbed. Only the main shares of the kinetic energy are given.", "The remaining notes are on the crystal's structure and ground state.", "In our tests on oxides of divalent Mn or Ni, the gap in r²SCAN with a U was mostly too narrow, by up to 1.8 eV.", "r²SCAN+U can choose the wrong magnetic order, or give one to a crystal that really has none."], "caution": "Some of these results are doubtful; see the notes after them.", "structure": {"cell": {"a": 9.917, "b": 9.253, "c": 5.362, "beta": 109.28}, "sites": [["Mn", "4e", 0, 0.1018, 0.25], ["Mn", "4e", 0, 0.742, 0.25], ["Si", "8f", 0.2022, 0.4142, 0.2308], ["O", "8f", 0.1245, 0.0892, 0.661], ["O", "8f", 0.1258, 0.2611, 0.1393], ["O", "8f", 0.1477, 0.4832, 0.4637]], "relaxed_in": "r²SCAN+U (U = 1.7 eV on Mn)", "starting_structure": "a calculated one from the Materials Project"}, "values": {"infrared_active_lines": 27, "strongest_line_cm-1": 912, "its_intensity_km_per_mol": 640, "total_intensity_km_per_mol": 3600, "highest_polar_longitudinal_frequency_cm-1": 1105, "lines": [{"frequency_cm-1": 70, "symmetry": "Bu (⊥ b)", "relative_intensity": 0, "raman_active": false, "kinetic_energy": "O 79%"}, {"frequency_cm-1": 80, "symmetry": "Ag", "relative_intensity": null, "raman_active": true, "kinetic_energy": "O 72%"}, {"frequency_cm-1": 103, "symmetry": "Bg", "relative_intensity": null, "raman_active": true, "kinetic_energy": "Mn 56%, O 24%, Si 20%"}, {"frequency_cm-1": 118, "symmetry": "Bg", "relative_intensity": null, "raman_active": true, "kinetic_energy": "Mn 59%, O 35%"}, {"frequency_cm-1": 123, "symmetry": "Ag", "relative_intensity": null, "raman_active": true, "kinetic_energy": "Mn 66%, O 23%"}, {"frequency_cm-1": 128, "symmetry": "Bg", "relative_intensity": null, "raman_active": true, "kinetic_energy": "Mn 50%, O 45%"}, {"frequency_cm-1": 131, "symmetry": "Bu (⊥ b)", "relative_intensity": 0, "raman_active": false, "kinetic_energy": "Mn 88%"}, {"frequency_cm-1": 133, "symmetry": "Au (∥ b)", "relative_intensity": 12, "raman_active": false, "kinetic_energy": "O 51%, Mn 38%"}, {"frequency_cm-1": 155, "symmetry": "Ag", "relative_intensity": null, "raman_active": true, "kinetic_energy": "Mn 63%, O 20%, Si 17%"}, {"frequency_cm-1": 161, "symmetry": "Bg", "relative_intensity": null, "raman_active": true, "kinetic_energy": "Mn 67%, O 23%"}, {"frequency_cm-1": 176, "symmetry": "Au (∥ b)", "relative_intensity": 0, "raman_active": false, "kinetic_energy": "Mn 81%"}, {"frequency_cm-1": 207, "symmetry": "Bu (⊥ b)", "relative_intensity": 7, "raman_active": false, "kinetic_energy": "Mn 61%, O 28%"}, {"frequency_cm-1": 208, "symmetry": "Bg", "relative_intensity": null, "raman_active": true, "kinetic_energy": "Mn 61%, O 28%"}, {"frequency_cm-1": 221, "symmetry": "Bu (⊥ b)", "relative_intensity": 20, "raman_active": false, "kinetic_energy": "Mn 51%, O 46%"}, {"frequency_cm-1": 235, "symmetry": "Ag", "relative_intensity": null, "raman_active": true, "kinetic_energy": "O 45%, Mn 37%, Si 18%"}, {"frequency_cm-1": 242, "symmetry": "Ag", "relative_intensity": null, "raman_active": true, "kinetic_energy": "O 60%, Si 29%"}, {"frequency_cm-1": 246, "symmetry": "Au (∥ b)", "relative_intensity": 16, "raman_active": false, "kinetic_energy": "O 63%, Mn 29%"}, {"frequency_cm-1": 256, "symmetry": "Bu (⊥ b)", "relative_intensity": 3, "raman_active": false, "kinetic_energy": "O 59%, Mn 36%"}, {"frequency_cm-1": 260, "symmetry": "Bg", "relative_intensity": null, "raman_active": true, "kinetic_energy": "O 57%, Mn 37%"}, {"frequency_cm-1": 289, "symmetry": "Bg", "relative_intensity": null, "raman_active": true, "kinetic_energy": "O 71%, Mn 28%"}, {"frequency_cm-1": 292, "symmetry": "Ag", "relative_intensity": null, "raman_active": true, "kinetic_energy": "O 93%"}, {"frequency_cm-1": 293, "symmetry": "Bu (⊥ b)", "relative_intensity": 9, "raman_active": false, "kinetic_energy": "O 70%, Si 19%"}, {"frequency_cm-1": 294, "symmetry": "Au (∥ b)", "relative_intensity": 1, "raman_active": false, "kinetic_energy": "O 89%"}, {"frequency_cm-1": 328, "symmetry": "Ag", "relative_intensity": null, "raman_active": true, "kinetic_energy": "O 87%"}, {"frequency_cm-1": 333, "symmetry": "Bu (⊥ b)", "relative_intensity": 5, "raman_active": false, "kinetic_energy": "O 57%, Mn 31%"}, {"frequency_cm-1": 344, "symmetry": "Bg", "relative_intensity": null, "raman_active": true, "kinetic_energy": "O 88%"}, {"frequency_cm-1": 353, "symmetry": "Au (∥ b)", "relative_intensity": 1, "raman_active": false, "kinetic_energy": "O 94%"}, {"frequency_cm-1": 373, "symmetry": "Ag", "relative_intensity": null, "raman_active": true, "kinetic_energy": "O 86%"}, {"frequency_cm-1": 395, "symmetry": "Bu (⊥ b)", "relative_intensity": 15, "raman_active": false, "kinetic_energy": "O 81%"}, {"frequency_cm-1": 417, "symmetry": "Au (∥ b)", "relative_intensity": 0, "raman_active": false, "kinetic_energy": "O 53%, Si 45%"}, {"frequency_cm-1": 418, "symmetry": "Bg", "relative_intensity": null, "raman_active": true, "kinetic_energy": "O 61%, Si 26%"}, {"frequency_cm-1": 439, "symmetry": "Bg", "relative_intensity": null, "raman_active": true, "kinetic_energy": "O 68%, Si 24%"}, {"frequency_cm-1": 456, "symmetry": "Au (∥ b)", "relative_intensity": 23, "raman_active": false, "kinetic_energy": "O 86%"}, {"frequency_cm-1": 472, "symmetry": "Bu (⊥ b)", "relative_intensity": 67, "raman_active": false, "kinetic_energy": "O 72%, Si 24%"}, {"frequency_cm-1": 476, "symmetry": "Au (∥ b)", "relative_intensity": 8, "raman_active": false, "kinetic_energy": "O 79%, Si 20%"}, {"frequency_cm-1": 490, "symmetry": "Bg", "relative_intensity": null, "raman_active": true, "kinetic_energy": "O 94%"}, {"frequency_cm-1": 498, "symmetry": "Ag", "relative_intensity": null, "raman_active": true, "kinetic_energy": "O 71%, Si 28%"}, {"frequency_cm-1": 503, "symmetry": "Au (∥ b)", "relative_intensity": 4, "raman_active": false, "kinetic_energy": "O 96%"}, {"frequency_cm-1": 515, "symmetry": "Bu (⊥ b)", "relative_intensity": 8, "raman_active": false, "kinetic_energy": "O 65%, Si 25%"}, {"frequency_cm-1": 524, "symmetry": "Ag", "relative_intensity": null, "raman_active": true, "kinetic_energy": "O 73%, Si 24%"}, {"frequency_cm-1": 532, "symmetry": "Bg", "relative_intensity": null, "raman_active": true, "kinetic_energy": "O 68%, Si 23%"}, {"frequency_cm-1": 609, "symmetry": "Bu (⊥ b)", "relative_intensity": 17, "raman_active": false, "kinetic_energy": "O 57%, Si 40%"}, {"frequency_cm-1": 645, "symmetry": "Ag", "relative_intensity": null, "raman_active": true, "kinetic_energy": "O 67%, Si 31%"}, {"frequency_cm-1": 737, "symmetry": "Au (∥ b)", "relative_intensity": 2, "raman_active": false, "kinetic_energy": "Si 86%", "motion": "stretches Si–O"}, {"frequency_cm-1": 744, "symmetry": "Bg", "relative_intensity": null, "raman_active": true, "kinetic_energy": "Si 85%, O 15%", "motion": "stretches Si–O"}, {"frequency_cm-1": 861, "symmetry": "Au (∥ b)", "relative_intensity": 33, "raman_active": false, "kinetic_energy": "O 79%, Si 21%", "motion": "stretches Si–O"}, {"frequency_cm-1": 862, "symmetry": "Bg", "relative_intensity": null, "raman_active": true, "kinetic_energy": "O 79%, Si 21%", "motion": "stretches Si–O"}, {"frequency_cm-1": 912, "symmetry": "Bu (⊥ b)", "relative_intensity": 100, "raman_active": false, "kinetic_energy": "O 64%, Si 36%", "motion": "stretches Si–O"}, {"frequency_cm-1": 954, "symmetry": "Ag", "relative_intensity": null, "raman_active": true, "kinetic_energy": "O 65%, Si 35%", "motion": "stretches Si–O"}, {"frequency_cm-1": 958, "symmetry": "Bu (⊥ b)", "relative_intensity": 83, "raman_active": false, "kinetic_energy": "O 76%, Si 24%", "motion": "stretches Si–O"}, {"frequency_cm-1": 966, "symmetry": "Ag", "relative_intensity": null, "raman_active": true, "kinetic_energy": "O 68%, Si 32%", "motion": "stretches Si–O"}, {"frequency_cm-1": 977, "symmetry": "Bg", "relative_intensity": null, "raman_active": true, "kinetic_energy": "O 59%, Si 41%", "motion": "stretches Si–O"}, {"frequency_cm-1": 986, "symmetry": "Ag", "relative_intensity": null, "raman_active": true, "kinetic_energy": "O 70%, Si 30%", "motion": "stretches Si–O"}, {"frequency_cm-1": 990, "symmetry": "Bu (⊥ b)", "relative_intensity": 53, "raman_active": false, "kinetic_energy": "O 62%, Si 37%", "motion": "stretches Si–O"}, {"frequency_cm-1": 1009, "symmetry": "Au (∥ b)", "relative_intensity": 27, "raman_active": false, "kinetic_energy": "O 62%, Si 38%", "motion": "stretches Si–O"}, {"frequency_cm-1": 1027, "symmetry": "Au (∥ b)", "relative_intensity": 45, "raman_active": false, "kinetic_energy": "O 87%", "motion": "stretches Si–O"}, {"frequency_cm-1": 1034, "symmetry": "Bg", "relative_intensity": null, "raman_active": true, "kinetic_energy": "O 87%", "motion": "stretches Si–O"}]}, "ground_state": {"method": "r²SCAN+U", "program": "dft", "energy_above_hull_meV_per_atom": 5, "magnetic_order": "antiferromagnetic"}, "notes_on_the_results": {"notes": ["The second strongest line, at 958 cm⁻¹, is 83% as strong as the strongest, so a small error could make them change places.", "The Born charges, as means over directions and each element's atoms, are 2.34 for Mn, 3.33 for Si and −1.89 for O. A line's dipole needn't follow from the mean Born charges, since their principal values run from −2.95 to −1.24 for O.", "The remaining notes are on the crystal's structure and ground state.", "The crystal lies 5 meV per atom above another structure of this formula, a measured one (COD 1544673) in space group P-1."]}, "run_times": {"this_property": ["r²SCAN+U finite-difference Γ-point phonons with their ground state (20 atoms, 40 k-points, spin-polarised): 16 min on 16 vCPUs (AMD EPYC).", "r²SCAN+U single point with Berry-phase polarisation, 31 runs (20 atoms, 80 k-points, spin-polarised): 54 s to 1.8 min each on 16 vCPUs (AMD EPYC), summing to 38 min.", "HSE06 single point (20 atoms, 12 k-points, spin-polarised): 33 s on 16 vCPUs (AMD EPYC).", "HSE06 DFPT permittivity and Born charges with their ground state (20 atoms, 12 k-points, spin-polarised): 7.2 min on 16 vCPUs (AMD EPYC).", "Together these used 16 vCPU-hours."]}}